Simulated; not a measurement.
{"formula": "Gd3Ni6Si2", "space_group": "Im-3m", "property": "orbital make-up of the electronic states", "method": {"name": "r²SCAN, with Löwdin's projections of the states", "program": "our DFT code", "known_error": "In our tests on 61 crystals, our DFT code and VASP agreed within 0.05 eV on a centre and 1 point on a share nine times in ten, but another choice of orbitals often changes a share by 10 to 60% of itself, and typically moves a centre by 0.1 eV, or by 0.3 for an early metal's d and 0.7 for a metal's p."}, "notes": ["Our DFT code projects the states on free atoms' orbitals, made orthogonal by Löwdin's method, and our own script averages over energy, so counts and shares are approximate.", "A shell's centre is the mean energy of the middle 80% of its filled states, over all its element's atoms, and its marks are the means around their 10% and 90% points. Its count includes its share of the bonds, so a formally empty shell has one too.", "r²SCAN puts Gd's filled 4f states about 3 eV too high, and its empty ones too low.", "Energies are from the Fermi level, and states are counted down to −12 eV, or −17 for Gd 5d and Si 3p. A shell may have gaps between its marks, so its centre is a mean and needn't be a level. Weight in a distant band can pull a mark far out, and the centre too.", "Densities of states are of both spins, and are converged to about 5%, except beside narrow peaks and in dips. Those at the Fermi level are averaged over about 0.1 eV, so beside a steep edge they take in its tail.", "The rest of the states lies in shells that aren't named, such as most elements' outer s, or in no orbital, as between the atoms. Most metals' empty p shells aren't projected on, so their neighbours' counts and shares take in part of that weight.", "The d shell of Gd is wide enough to take in part of the neighbours' states, so its weight in the filled states and at the Fermi level can be too high.", "These states are calculated without spin–orbit coupling, which would split Gd 4f.", "The remaining notes are on the crystal's structure and ground state.", "r²SCAN can choose the wrong magnetic order in a metal."], "values": {"filled_shells": {"Gd 5d": {"electrons_per_atom": 2.4, "centre_eV": -2.58, "lower_mark_eV": -6.3, "upper_mark_eV": -0.4}, "Gd 4f": {"electrons_per_atom": 7.1, "centre_eV": -4.79, "lower_mark_eV": -4.9, "upper_mark_eV": -4.7}, "Ni 3d": {"electrons_per_atom": 8.9, "centre_eV": -2.1, "lower_mark_eV": -3.6, "upper_mark_eV": -1.0}, "Si 3p": {"electrons_per_atom": 3.1, "centre_eV": -3.67, "lower_mark_eV": -5.7, "upper_mark_eV": -0.6}}, "states_at_the_fermi_level_per_eV_per_atom": 0.32, "mean_states_per_eV_per_atom_in_ranges_from_the_fermi_level": {"−1.5 to 0 eV": 1.24, "−0.3 to 0 eV": 0.57, "0 to 0.3 eV": 0.81, "0 to 1.5 eV": 0.52}, "shares_at_the_fermi_level_percent": {"Ni 3d": 49, "Gd 5d": 20, "Si 3p": 17, "Gd 4f": 1, "the rest": 12}, "states_at_the_fermi_level_per_eV_per_atom_of_its_element": {"Gd 5d": 0.24, "Gd 4f": 0.017, "Ni 3d": 0.29, "Si 3p": 0.29}}, "structure": {"cell": {"a": 8.763}, "sites": [["Gd", "12e", 0.2865, 0, 0], ["Ni", "24h", 0, 0.3299, 0.3299], ["Si", "8c", 0.25, 0.25, 0.25]], "relaxed_in": "r²SCAN", "starting_structure": "a calculated one from the Materials Project"}, "ground_state": {"method": "r²SCAN", "program": "our DFT code", "energy_above_hull_meV_per_atom": 0, "magnetic_order": "antiferromagnetic"}, "notes_on_the_results": {"notes": ["Within 1.5 eV of the Fermi level the density of states, per eV and atom and averaged over about 0.1 eV, is highest (2.92) at −1.40 eV. It stays above half of that from −2.78 to −1.02 eV, which reaches beyond those 1.5 eV. Within 1.5 eV of the Fermi level it is lowest (0.20) at +0.95 eV."]}, "run_times": {"this_property": ["Our DFT code, r²SCAN single point with density of states (44 atoms, 4×4×4 k-mesh, 8×8×8 k-mesh for the density of states, spin-polarised): 7.0 min on 16 vCPUs (AMD EPYC)."]}}